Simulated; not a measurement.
{"molecule": "V(OMe)3", "what": "The cross section and rate for the ionisation of trimethoxovanadium by electrons, with its polarisability, in the gas", "formula": "C3H9O3V", "ligands": {"OMe": "methoxo"}, "about": "Each species is calculated as one molecule in vacuum, in its lowest form found. Molecules are chosen to fill series, and some have never been made.", "series": ["The ions of M(OMe)3, in the gas", "The ions of VX3, in the gas", "The ions of V(OMe)ₙ, in the gas"], "method": {"structure": "The lowest form found of the neutral, a triplet, from starts that the learned potential OrbMol-v2 proposed. It was relaxed in ωB97X-D3(BJ), in PySCF.", "cross_section": "The binary-encounter-Bethe (BEB) model of Kim and Rudd (Phys. Rev. A 50, 3954), a formula with no fitted constant, on the binding and kinetic energies of Hartree–Fock orbitals from PySCF 2.15.1. Those are in def2-TZVP. The level with the largest share (48%) of the orbital that ωB97X-D3(BJ)'s ion lacks is moved to ωB97M-V's vertical ionisation energy, as is any that lies above that, and the others keep Hartree–Fock's energies, which are often too deep. The rates depend strongly on those levels, so they're rougher than the peak. It's the total over all the ions that a collision gives, but leaves out excitation followed by autoionisation. Orbitals of like energies are listed together. Atoms beyond Ne have that basis uncontracted, and SBKJC core potentials, after Huo and Kim (Chem. Phys. Lett. 319, 576). Ionisation from those cores is left out.", "on_G₀W₀'s_levels": "The same sum, on ωB97X-D3(BJ)'s orbitals in that basis, with their binding energies from PySCF's G₀W₀ (density-fitted, by analytic continuation), and with no level moved. Each estimates a band of the photoelectron spectrum, without spin–orbit coupling, though beyond about 20 eV a real band often breaks up into satellites. Levels that DFT puts deeper than 40 eV only keep DFT's energies, and are marked so. A level's make-up is Löwdin's, in the free atoms' orbitals. Each spin has levels of its own, which only roughly stand for the ion's multiplets.", "dipole_and_polarisability": "ωB97M-V without its VV10 term, in PySCF, with all electrons in x2c-TZVPPall and diffuse functions. The polarisability is the electronic part alone, from the dipole in small static fields."}, "checks_against_measurements": ["On 1 measured peak cross section of a transition metal's compound, BEB on Hartree–Fock's levels is off by 0.30 Å² (2.0%), but that is too few to judge. BEB on G₀W₀'s levels is off by 9.7%.", "The rates, and the cross sections away from the peak, aren't checked.", "On 23 measured first photoelectron bands of transition metals' compounds (mostly closed shells), G₀W₀ is off by a mean of 0.25 eV (2.6%) and at most 0.7 eV, which passes the limit of 5% that was set beforehand. Their deeper levels aren't checked.", "On 16 measured polarisabilities (of hydrides, halides, three metallocenes and OsO4), ωB97M-V is off by a mean of 0.31 Å³ (3.6%), which passes the limit of 6% that was set beforehand, as do its trends. It had no case like this one, so this counts as unchecked."], "doubts": ["Some of these results are doubtful; see the notes after them."], "vertical_ionisation_energy_eV": {"ωB97M-V": 7.6, "PBE0-D3(BJ)": 7.39, "r²SCAN-D4": 6.9, "B2GP-PLYP-D3(BJ)": 7.01, "CCSD(T)": 7.2}, "Hartree–Fock_orbitals_[binding_eV,kinetic_eV,electrons]": [[11.1, 55.1, 2], [11.2, 74.3, 1, "moved to the ionisation energy"], [11.7, 53.6, 2], [12.2, 50.5, 4], [12.4, 49.5, 3], [12.8, 109.4, 1], [14.1, 92.7, 1], [15.7, 48.2, 1], [16.2, 33.1, 2], [16.3, 54.5, 1], [16.4, 46.4, 2], [16.7, 34.9, 2], [16.7, 37.2, 5], [17.0, 45.9, 2], [17.0, 52.7, 1], [17.3, 51.1, 1], [18.0, 63.6, 1], [24.4, 43.9, 4], [24.8, 44.2, 2], [35.3, 72.0, 4], [35.8, 71.3, 2], [52.8, 74.9, 1], [55.1, 73.6, 2], [59.0, 74.9, 2], [60.4, 75.2, 1], [87.4, 41.0, 1], [91.7, 41.3, 1], [306.7, 436.1, 6], [558.5, 794.4, 6]], "BEB_cross_section_Å²": {"8 eV": 0.0259, "10 eV": 0.167, "12 eV": 0.378, "15 eV": 1.61, "20 eV": 4.55, "30 eV": 9.6, "50 eV": 14.3, "70 eV": 15.8, "100 eV": 16.0, "200 eV": 13.4, "500 eV": 8.26, "1000 eV": 5.11}, "its_peak": {"eV": 88, "Å²": 16.1}, "BEB_rate_coefficient_for_Maxwellian_electrons_m³_per_s": {"kT = 2 eV": {"value": 3.2e-16, "with_the_methods'_highest_and_lowest_ionisation_energies": [3.2e-16, 4.2e-16]}, "kT = 3 eV": {"value": 2.5e-15, "with_the_methods'_highest_and_lowest_ionisation_energies": [2.5e-15, 2.8e-15]}, "kT = 5 eV": {"value": 1.7e-14, "with_the_methods'_highest_and_lowest_ionisation_energies": [1.7e-14, 1.8e-14]}, "kT = 10 eV": {"value": 9.5e-14, "with_the_methods'_highest_and_lowest_ionisation_energies": [9.5e-14, 9.8e-14]}}, "on_G₀W₀'s_levels": {"G₀W₀_levels_[binding_eV,kinetic_eV,electrons,make-up]": [[7.8, 117.4, 1, "60% V 3d, 30% O 2p"], [8.3, 108.2, 1, "76% V 3d"], [9.8, 58.9, 2, "78% O 2p"], [10.4, 57.5, 2, "70% O 2p"], [10.7, 54.9, 1, "70% O 2p"], [11.0, 56.1, 4, "60% O 2p"], [11.1, 66.5, 1, "44% O 2p, 28% V 3d"], [11.2, 54.3, 2, "56% O 2p"], [14.5, 50.1, 2, "47% O 2p, 29% C 2p"], [15.0, 32.2, 2, "50% C 2p, 25% H 1s"], [15.1, 46.0, 2, "42% O 2p, 35% C 2p"], [15.3, 37.3, 4, "44% C 2p, 28% O 2p"], [15.4, 33.7, 4, "48% C 2p, 24% O 2p"], [15.5, 48.0, 2, "40% O 2p, 32% C 2p"], [15.9, 55.5, 2, "51% O 2p, 23% C 2p"], [21.7, 46.2, 4, "36% C 2s, 32% H 1s"], [22.1, 46.3, 2, "36% C 2s, 30% H 1s"], [29.9, 72.0, 4, "66% O 2s"], [30.3, 71.5, 2, "65% O 2s"], [46.6, 74.2, 1, "100% V 3p", "DFT's"], [48.1, 72.9, 2, "96% V 3p", "DFT's"], [49.9, 74.1, 3, "98% V 3p", "DFT's"], [75.2, 40.6, 1, "98% V 3s", "DFT's"], [77.3, 40.8, 1, "98% V 3s", "DFT's"], [280.7, 435.6, 6, "99% C 1s", "DFT's"], [522.4, 793.8, 6, "100% O 1s", "DFT's"]], "BEB_cross_section_Å²": {"8 eV": 0.00623, "10 eV": 0.189, "12 eV": 0.976, "15 eV": 2.63, "20 eV": 6.55, "30 eV": 12.3, "50 eV": 17.4, "70 eV": 18.8, "100 eV": 18.8, "200 eV": 15.6, "500 eV": 9.52, "1000 eV": 5.86}, "its_peak": {"eV": 83, "Å²": 19.0}, "BEB_rate_coefficient_for_Maxwellian_electrons_m³_per_s": {"kT = 2 eV": 5.2e-16, "kT = 3 eV": 3.9e-15, "kT = 5 eV": 2.4e-14, "kT = 10 eV": 1.3e-13}, "agreement": "Its first level, at 7.85 eV, is 3% above ωB97M-V's vertical ionisation energy. Its peak is 18% above that on Hartree–Fock's levels, and its rate at kT = 3 eV is 58% above theirs."}, "in_ωB97M-V": {"dipole_moment_D": 2.22, "mean_polarisability_Å³": 13.6}, "atoms_in_ωB97X-D3(BJ)_Å": "V 0.000 0.000 0.000; C -2.148 -1.700 -1.513; O -1.293 -1.015 -0.648; H -2.303 -2.734 -1.159; H -3.131 -1.200 -1.559; H -1.732 -1.740 -2.536; C 1.356 2.314 -1.615; O 0.809 1.399 -0.713; H 1.441 1.875 -2.625; H 2.363 2.623 -1.284; H 0.723 3.216 -1.681; C 1.794 -1.530 1.645; O 0.740 -0.606 1.531; H 1.466 -2.421 2.211; H 2.647 -1.077 2.181; H 2.163 -1.876 0.659", "notes_on_the_results": {"doubts": ["ωB97M-V is 0.41 eV from CCSD(T) for the vertical ionisation energy, so the main value is unsure.", "CCSD(T) is unsure, since its triples move it by 0.89 eV for the vertical ionisation energy."]}, "run_times": ["ωB97X-D3(BJ) relaxations of a neutral species, with its vibrations, and its single points in four functionals and with spin–orbit coupling, and its ions at that structure, its Hartree–Fock orbitals and its dipole in small fields, in PySCF (16 atoms): 2,228 s on 8 vCPUs (AMD EPYC).", "ωB97X-D3(BJ) single points of a neutral and its cation, with the neutral's Hartree–Fock orbitals and G0W0 levels, in PySCF (16 atoms): 258 s on 8 vCPUs (AMD EPYC)."]}